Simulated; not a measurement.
{"material": "amorphous AlPO₄ on InGaAs₂", "family": "amorphous insulators on silicon, germanium and other cubic channels", "design": {"channel": "InGaAs2", "host": "P", "guest": "Al", "share": 0.5, "nitrogen": 0}, "what": "one periodic stack of amorphous AlPO₄ and InGaAs₂(001), with two interfaces", "formula": "Al26Ga24In24As40O116P26", "method": "A stack is periodic, with two abrupt interfaces on InGaAs₂(001), and has no native oxide, interlayer, hydrogen or fixed charge. Both of the channel's faces end in Ga and In. The insulator has just enough extra anions to take the electrons of the faces' cut bonds. The channel is an unstrained, ordered cell of eight atoms, and not a random alloy. The insulator was melted and quenched between the faces by the learned potential PET-MAD, with every mass set to 25 u, under restraints that keep the channel whole, its back bonds free of anions, the anions apart and the film unpolarised. Then r²SCAN relaxed it for up to about eight steps at one k-point, with the channel's inner planes held, and lined up the two sides by the potentials at their atoms. The insulator's edges are medians over 6 cells of the glass alone, which PET-MAD quenched and r²SCAN relaxed. They are from PBE0 with 1/ε∞ of exact exchange, in one snapshot of PET-MAD's zero-point and 300 K vibrations. The channel's edges are HSE06's at r²SCAN's lattice, with the valence edge raised as spin–orbit coupling raises r²SCAN's. The code is our DFT code, but for the channel's lattice and spin–orbit shift and the glass's ε∞, which are VASP's.", "check_against_measurements": {"summary": "This method failed its check, against internal photoemission from one group on 12 channels and photoemission from seven groups on silicon. Between channels, a change in the insulator's conduction edge over the channel's valence edge was 0.68 eV off (root mean square), where 0.5 was allowed and predicting no change gives 0.70. A change of insulator was 0.69 eV off for electrons, against 0.64, and 0.87 for holes, against 0.92. Without silica, both were about twice as far off as predicting no change. Against internal photoemission, the conduction edges of insulators other than silica lay 0.5 eV too low on silicon, on average, and 0.5 eV too high on germanium. Barriers for holes were 0.7 eV too high on average, and Al₂O₃'s and HfO₂'s on silicon 0.9 to 2.3 eV too high. Nine of the alloy channels weren't compared, SiGe among them. The channel's gap, which the barrier for electrons subtracts, is unchecked, as are the density, the permittivity and the bonds.", "properties": {}}, "caveats": ["The potential feels no long-range field, and it sets where the ions near the interface end up, and so the interface's dipole. Melting eight pairs again in r²SCAN moved their mean barriers by up to 0.7 eV, and the standard errors leave that out.", "A stack has a gap if r²SCAN gives it over 0.3 eV at its one k-point. The others are averaged in, and the mean is unsound if they are the majority.", "By our own rule, a cell is partly crystallised if its cations' strongest Bragg peak is over half a perfect crystal's. Glassy ones have 0.15 to 0.4 of it, and some lie between.", "The hybrid's gaps of these glasses can miss those of real films by about 2 eV either way. Silica's is 9.9 eV against a measured 8.9 (Afanas'ev and Stesmans, 2000)."], "against_photoemission": "This very pair wasn't compared. In the check's Al₂O₃ on InGaAs₂, the insulator's conduction edge over the channel's valence edge is 0.27 eV below one group's measured value, and the barrier for holes is 1.33 eV above what follows from that group's gap of the insulator. This design may miss by another amount.", "this_stack": {"electron_barrier_ev": 5.722, "hole_barrier_ev": 2.821, "r2scan_gap_at_one_k_point_ev": 0.039}, "mean_of_all_stacks": {"electron_barrier_ev": 4.843, "hole_barrier_ev": 3.701, "percent_with_a_gap": 60.0}, "partly_crystallised": false, "strongest_bragg_peak_of_the_cations": 0.169, "mean_atom_of_the_channel_faces": {"bonds_to_insulator_anions": 2.125, "bonds_to_insulator_cations": 0.312, "bonds_along_the_face": 0.0, "share_with_under_four_bonds": 0.062}, "largest_force_left_ev_angstrom": 0.978, "quench_ps": 13.8, "structure_from_learned_potential": {"lattice_angstrom": [[11.782, 0.0, 0.0], [0.0, 11.782, 0.0], [0.0, 0.0, 34.501]], "sites_fractional": [["Ga", 0.9609, 0.9874, 0.425], ["In", 0.2773, 0.2461, 0.4192], ["Ga", 0.0446, 0.5236, 0.4239], ["In", 0.2943, 0.7964, 0.4265], ["Ga", 0.5165, 0.0125, 0.4397], ["In", 0.7388, 0.2589, 0.4322], ["Ga", 0.4938, 0.5272, 0.4191], ["In", 0.7556, 0.7495, 0.4271], ["As", 0.1202, 0.364, 0.384], ["As", 0.4052, 0.1089, 0.3823], ["As", 0.1171, 0.8844, 0.389], ["As", 0.3792, 0.6456, 0.3766], ["As", 0.6068, 0.3776, 0.3856], ["As", 0.8726, 0.1346, 0.3842], ["As", 0.6156, 0.8795, 0.3888], ["As", 0.8948, 0.6229, 0.3861], ["Ga", 0.9992, 0.2454, 0.3414], ["In", 0.2506, 0.0012, 0.3419], ["Ga", 0.0047, 0.7535, 0.3433], ["In", 0.2489, 0.5002, 0.3413], ["Ga", 0.501, 0.2502, 0.3411], ["In", 0.7476, 0.9992, 0.3423], ["Ga", 0.509, 0.7576, 0.3401], ["In", 0.7506, 0.499, 0.3433], ["As", 0.1151, 0.125, 0.2988], ["As", 0.385, 0.375, 0.2988], ["As", 0.1151, 0.625, 0.2988], ["As", 0.385, 0.875, 0.2988], ["As", 0.6151, 0.125, 0.2988], ["As", 0.885, 0.375, 0.2988], ["As", 0.6151, 0.625, 0.2988], ["As", 0.885, 0.875, 0.2988], ["Ga", 0.0, 0.0, 0.2561], ["In", 0.25, 0.25, 0.2561], ["Ga", 0.0, 0.5, 0.2561], ["In", 0.25, 0.75, 0.2561], ["Ga", 0.5, 0.0, 0.2561], ["In", 0.75, 0.25, 0.2561], ["Ga", 0.5, 0.5, 0.2561], ["In", 0.75, 0.75, 0.2561], ["As", 0.1151, 0.375, 0.2134], ["As", 0.385, 0.125, 0.2134], ["As", 0.1151, 0.875, 0.2134], ["As", 0.385, 0.625, 0.2134], ["As", 0.6151, 0.375, 0.2134], ["As", 0.885, 0.125, 0.2134], ["As", 0.6151, 0.875, 0.2134], ["As", 0.885, 0.625, 0.2134], ["Ga", 0.0, 0.25, 0.1707], ["In", 0.25, 0.0, 0.1707], ["Ga", 0.0, 0.75, 0.1707], ["In", 0.25, 0.5, 0.1707], ["Ga", 0.5, 0.25, 0.1707], ["In", 0.75, 0.0, 0.1707], ["Ga", 0.5, 0.75, 0.1707], ["In", 0.75, 0.5, 0.1707], ["As", 0.1151, 0.125, 0.1281], ["As", 0.385, 0.375, 0.1281], ["As", 0.1151, 0.625, 0.1281], ["As", 0.385, 0.875, 0.1281], ["As", 0.6151, 0.125, 0.1281], ["As", 0.885, 0.375, 0.1281], ["As", 0.6151, 0.625, 0.1281], ["As", 0.885, 0.875, 0.1281], ["Ga", 0.0015, 0.0051, 0.0857], ["In", 0.2474, 0.2511, 0.0865], ["Ga", 0.9968, 0.5087, 0.0864], ["In", 0.2393, 0.7628, 0.0849], ["Ga", 0.496, 0.0117, 0.085], ["In", 0.7465, 0.25, 0.0852], ["Ga", 0.4949, 0.5108, 0.0859], ["In", 0.7504, 0.7526, 0.0823], ["As", 0.1111, 0.3818, 0.0458], ["As", 0.3887, 0.1472, 0.042], ["As", 0.0981, 0.8776, 0.042], ["As", 0.3798, 0.6395, 0.0428], ["As", 0.6118, 0.3852, 0.0454], ["As", 0.8901, 0.1361, 0.0428], ["As", 0.6166, 0.895, 0.0422], ["As", 0.9043, 0.6393, 0.0405], ["Ga", 0.9842, 0.2817, 0.0006], ["In", 0.2478, 0.0051, 0.0118], ["Ga", 0.9777, 0.756, 0.9769], ["In", 0.2475, 0.4989, 0.0035], ["Ga", 0.484, 0.3035, 0.9969], ["In", 0.7787, 0.9923, 0.9996], ["Ga", 0.4845, 0.7851, 0.0026], ["In", 0.7811, 0.4843, 0.011], ["Al", 0.2762, 0.5744, 0.4685], ["Al", 0.8149, 0.7932, 0.8243], ["P", 0.5597, 0.2672, 0.5494], ["O", 0.2863, 0.931, 0.7502], ["O", 0.7826, 0.1047, 0.9549], ["O", 0.0855, 0.2317, 0.9627], ["Al", 0.93, 0.6599, 0.5906], ["O", 0.2239, 0.8379, 0.8323], ["O", 0.633, 0.1243, 0.4526], ["O", 0.6392, 0.8886, 0.6938], ["O", 0.7133, 0.6854, 0.9103], ["O", 0.5324, 0.252, 0.8282], ["O", 0.246, 0.7502, 0.6947], ["Al", 0.3848, 0.3491, 0.4923], ["Al", 0.3223, 0.4924, 0.685], ["O", 0.0632, 0.1576, 0.7223], ["Al", 0.2288, 0.7812, 0.5919], ["P", 0.9716, 0.9933, 0.7941], ["O", 0.1815, 0.5963, 0.5068], ["P", 0.9811, 0.123, 0.6365], ["Al", 0.5474, 0.5955, 0.633], ["O", 0.6826, 0.9373, 0.7603], ["O", 0.8592, 0.0731, 0.8883], ["P", 0.4653, 0.3126, 0.7286], ["O", 0.7721, 0.4136, 0.4636], ["O", 0.6556, 0.6919, 0.5118], ["Al", 0.424, 0.9185, 0.5097], ["O", 0.373, 0.6895, 0.4674], ["O", 0.3015, 0.3028, 0.8435], ["O", 0.397, 0.3741, 0.6973], ["P", 0.6275, 0.6388, 0.9415], ["O", 0.8793, 0.4014, 0.5281], ["O", 0.369, 0.2252, 0.4667], ["P", 0.6149, 0.9843, 0.7247], ["Al", 0.1809, 0.836, 0.8788], ["O", 0.8835, 0.8665, 0.986], ["O", 0.2557, 0.3643, 0.5178], ["O", 0.0243, 0.6493, 0.5498], ["O", 0.2363, 0.216, 0.5698], ["P", 0.4053, 0.9373, 0.6314], ["O", 0.3448, 0.1262, 0.79], ["O", 0.6533, 0.4869, 0.6307], ["O", 0.5149, 0.3466, 0.5181], ["O", 0.0185, 0.354, 0.9077], ["P", 0.0969, 0.2569, 0.9188], ["O", 0.5384, 0.9219, 0.631], ["Al", 0.9129, 0.1452, 0.7228], ["O", 0.4671, 0.5739, 0.5238], ["O", 0.4069, 0.5511, 0.6449], ["Al", 0.3661, 0.0702, 0.7448], ["O", 0.2752, 0.5655, 0.7263], ["O", 0.9935, 0.0344, 0.4805], ["O", 0.3944, 0.4242, 0.9756], ["O", 0.2748, 0.4224, 0.5853], ["O", 0.5431, 0.6568, 0.5859], ["P", 0.6292, 0.8364, 0.6518], ["O", 0.6053, 0.3414, 0.5834], ["Al", 0.2549, 0.8935, 0.7026], ["P", 0.8411, 0.6436, 0.9007], ["P", 0.7768, 0.6783, 0.5249], ["O", 0.6871, 0.2836, 0.6494], ["Al", 0.5215, 0.1437, 0.921], ["O", 0.6906, 0.5561, 0.9666], ["O", 0.1377, 0.9008, 0.6023], ["O", 0.9636, 0.5742, 0.6284], ["O", 0.5738, 0.7206, 0.6594], ["O", 0.0833, 0.1525, 0.8951], ["O", 0.3684, 0.4346, 0.8942], ["O", 0.3045, 0.8696, 0.9094], ["O", 0.6655, 0.0939, 0.7095], ["P", 0.0144, 0.9068, 0.5891], ["O", 0.1942, 0.7793, 0.5421], ["Al", 0.3953, 0.2512, 0.8056], ["O", 0.1603, 0.6889, 0.8987], ["Al", 0.8788, 0.3844, 0.9218], ["O", 0.1088, 0.134, 0.6516], ["P", 0.6979, 0.3711, 0.617], ["P", 0.3301, 0.3137, 0.8856], ["O", 0.1342, 0.7381, 0.9692], ["O", 0.8048, 0.0373, 0.5091], ["O", 0.8616, 0.6987, 0.8618], ["O", 0.0546, 0.7668, 0.4894], ["O", 0.3359, 0.6464, 0.5749], ["O", 0.6702, 0.8408, 0.8258], ["Al", 0.2798, 0.548, 0.6132], ["O", 0.4927, 0.9857, 0.7353], ["O", 0.3776, 0.8819, 0.9792], ["O", 0.4628, 0.0057, 0.9266], ["O", 0.179, 0.6656, 0.6194], ["O", 0.1811, 0.592, 0.43], ["Al", 0.9464, 0.8744, 0.4992], ["O", 0.8796, 0.873, 0.4498], ["O", 0.7964, 0.6357, 0.5658], ["O", 0.9602, 0.2243, 0.6118], ["Al", 0.404, 0.5159, 0.9337], ["O", 0.2636, 0.1176, 0.7048], ["O", 0.9491, 0.8047, 0.6032], ["O", 0.5526, 0.7613, 0.7665], ["O", 0.7732, 0.747, 0.7772], ["O", 0.8397, 0.5143, 0.9002], ["O", 0.1405, 0.5324, 0.9534], ["Al", 0.9368, 0.3089, 0.5674], ["P", 0.6557, 0.2525, 0.8115], ["O", 0.3903, 0.9213, 0.4578], ["O", 0.4127, 0.2245, 0.8994], ["O", 0.0694, 0.93, 0.7758], ["O", 0.1706, 0.7219, 0.7619], ["O", 0.9024, 0.9089, 0.8195], ["O", 0.6556, 0.1926, 0.5336], ["O", 0.823, 0.2567, 0.722], ["P", 0.9051, 0.1205, 0.5005], ["O", 0.9658, 0.0154, 0.6102], ["P", 0.2093, 0.3405, 0.5593], ["O", 0.8852, 0.3815, 0.9747], ["Al", 0.1995, 0.8577, 0.7846], ["Al", 0.6933, 0.246, 0.701], ["O", 0.5903, 0.6288, 0.4442], ["O", 0.797, 0.2682, 0.9105], ["O", 0.0816, 0.3599, 0.5623], ["O", 0.9824, 0.4638, 0.4685], ["P", 0.1419, 0.0931, 0.6954], ["O", 0.5826, 0.7426, 0.9629], ["Al", 0.5194, 0.6696, 0.4871], ["O", 0.3589, 0.8403, 0.6071], ["O", 0.4663, 0.1953, 0.5654], ["O", 0.8345, 0.5903, 0.4952], ["P", 0.1908, 0.6651, 0.7231], ["P", 0.6568, 0.8109, 0.7816], ["O", 0.38, 0.4646, 0.4578], ["O", 0.2647, 0.0376, 0.953], ["O", 0.8355, 0.7901, 0.5185], ["O", 0.561, 0.9716, 0.4972], ["O", 0.8109, 0.3697, 0.5966], ["O", 0.9977, 0.9261, 0.546], ["O", 0.5323, 0.5775, 0.9206], ["O", 0.4234, 0.3527, 0.7686], ["P", 0.7735, 0.1398, 0.9122], ["O", 0.3426, 0.0025, 0.5375], ["O", 0.4527, 0.1865, 0.7245], ["P", 0.1838, 0.6494, 0.9395], ["O", 0.0805, 0.6269, 0.703], ["O", 0.0641, 0.918, 0.8899], ["O", 0.7321, 0.3315, 0.8317], ["O", 0.2218, 0.302, 0.9133], ["O", 0.2019, 0.4862, 0.6549], ["O", 0.012, 0.0797, 0.8245], ["O", 0.946, 0.1771, 0.5372], ["O", 0.5927, 0.3391, 0.7223], ["O", 0.9062, 0.1023, 0.6712], ["O", 0.3161, 0.635, 0.9463], ["O", 0.3683, 0.9292, 0.6729], ["Al", 0.0878, 0.5877, 0.6532], ["Al", 0.6627, 0.0776, 0.5007], ["P", 0.451, 0.6634, 0.5557], ["O", 0.459, 0.7767, 0.5307], ["P", 0.3522, 0.9495, 0.9392], ["P", 0.8673, 0.4574, 0.4892], ["O", 0.9195, 0.6825, 0.9327], ["O", 0.1246, 0.9642, 0.6927], ["O", 0.6519, 0.1201, 0.8975], ["O", 0.5498, 0.2129, 0.9638], ["Al", 0.0019, 0.0402, 0.8739], ["O", 0.3755, 0.0529, 0.6156], ["Al", 0.3433, 0.1115, 0.5696], ["O", 0.8994, 0.05, 0.7627], ["O", 0.7347, 0.8398, 0.63], ["O", 0.8703, 0.2074, 0.4706], ["P", 0.1128, 0.6972, 0.522]]}, "structure_after_r2scan": {"lattice_angstrom": [[11.782, 0.0, 0.0], [0.0, 11.782, 0.0], [0.0, 0.0, 34.501]], "sites_fractional": [["Ga", 0.9543, 0.9795, 0.4264], ["In", 0.2711, 0.2438, 0.4211], ["Ga", 0.0292, 0.5164, 0.4247], ["In", 0.2787, 0.7772, 0.425], ["Ga", 0.4961, 0.0015, 0.4401], ["In", 0.7262, 0.238, 0.4325], ["Ga", 0.4795, 0.5112, 0.419], ["In", 0.7471, 0.7404, 0.4289], ["As", 0.1121, 0.3572, 0.3852], ["As", 0.3968, 0.1063, 0.382], ["As", 0.109, 0.8771, 0.3888], ["As", 0.3736, 0.6341, 0.375], ["As", 0.6005, 0.3669, 0.3859], ["As", 0.8702, 0.127, 0.3843], ["As", 0.6068, 0.8709, 0.3897], ["As", 0.8856, 0.6186, 0.3856], ["Ga", 0.9946, 0.2411, 0.3415], ["In", 0.2439, 0.9959, 0.3426], ["Ga", 0.9989, 0.7494, 0.3435], ["In", 0.2395, 0.4911, 0.3418], ["Ga", 0.4957, 0.2454, 0.341], ["In", 0.7412, 0.9924, 0.3435], ["Ga", 0.5043, 0.753, 0.3409], ["In", 0.7434, 0.4928, 0.3441], ["As", 0.1151, 0.125, 0.2988], ["As", 0.385, 0.375, 0.2988], ["As", 0.1151, 0.625, 0.2988], ["As", 0.385, 0.875, 0.2988], ["As", 0.6151, 0.125, 0.2988], ["As", 0.885, 0.375, 0.2988], ["As", 0.6151, 0.625, 0.2988], ["As", 0.885, 0.875, 0.2988], ["Ga", 0.0, 0.0, 0.2561], ["In", 0.25, 0.25, 0.2561], ["Ga", 0.0, 0.5, 0.2561], ["In", 0.25, 0.75, 0.2561], ["Ga", 0.5, 0.0, 0.2561], ["In", 0.75, 0.25, 0.2561], ["Ga", 0.5, 0.5, 0.2561], ["In", 0.75, 0.75, 0.2561], ["As", 0.1151, 0.375, 0.2134], ["As", 0.385, 0.125, 0.2134], ["As", 0.1151, 0.875, 0.2134], ["As", 0.385, 0.625, 0.2134], ["As", 0.6151, 0.375, 0.2134], ["As", 0.885, 0.125, 0.2134], ["As", 0.6151, 0.875, 0.2134], ["As", 0.885, 0.625, 0.2134], ["Ga", 0.0, 0.25, 0.1707], ["In", 0.25, 0.0, 0.1707], ["Ga", 0.0, 0.75, 0.1707], ["In", 0.25, 0.5, 0.1707], ["Ga", 0.5, 0.25, 0.1707], ["In", 0.75, 0.0, 0.1707], ["Ga", 0.5, 0.75, 0.1707], ["In", 0.75, 0.5, 0.1707], ["As", 0.1151, 0.125, 0.1281], ["As", 0.385, 0.375, 0.1281], ["As", 0.1151, 0.625, 0.1281], ["As", 0.385, 0.875, 0.1281], ["As", 0.6151, 0.125, 0.1281], ["As", 0.885, 0.375, 0.1281], ["As", 0.6151, 0.625, 0.1281], ["As", 0.885, 0.875, 0.1281], ["Ga", 0.0033, 0.0012, 0.0852], ["In", 0.2486, 0.2489, 0.0866], ["Ga", 0.9956, 0.5081, 0.0863], ["In", 0.2405, 0.7604, 0.0839], ["Ga", 0.5004, 0.004, 0.0843], ["In", 0.7472, 0.2484, 0.0846], ["Ga", 0.4979, 0.506, 0.0845], ["In", 0.7536, 0.7447, 0.082], ["As", 0.1022, 0.371, 0.0465], ["As", 0.3849, 0.1354, 0.0422], ["As", 0.0928, 0.8685, 0.0407], ["As", 0.3757, 0.6287, 0.0414], ["As", 0.6089, 0.3755, 0.0427], ["As", 0.8845, 0.1233, 0.0422], ["As", 0.6146, 0.8787, 0.0399], ["As", 0.9078, 0.6351, 0.0397], ["Ga", 0.9781, 0.2679, 0.0007], ["In", 0.2397, 0.9988, 0.01], ["Ga", 0.9835, 0.7644, 0.9588], ["In", 0.2384, 0.4852, 0.0042], ["Ga", 0.4741, 0.2804, 0.9974], ["In", 0.7807, 0.9714, 0.9985], ["Ga", 0.4753, 0.7721, 0.0], ["In", 0.7805, 0.4784, 0.0107], ["Al", 0.2593, 0.5576, 0.4683], ["Al", 0.7922, 0.7526, 0.8204], ["P", 0.5365, 0.2393, 0.5513], ["O", 0.2668, 0.9041, 0.7496], ["O", 0.7565, 0.0902, 0.9565], ["O", 0.0787, 0.2126, 0.9631], ["Al", 0.9117, 0.6345, 0.5907], ["O", 0.2087, 0.8179, 0.8316], ["O", 0.6181, 0.106, 0.4525], ["O", 0.6131, 0.8671, 0.6895], ["O", 0.6954, 0.6607, 0.9087], ["O", 0.5188, 0.2317, 0.8234], ["O", 0.2337, 0.7191, 0.6942], ["Al", 0.3678, 0.3333, 0.4949], ["Al", 0.3039, 0.4644, 0.6837], ["O", 0.0411, 0.1169, 0.7233], ["Al", 0.2024, 0.7565, 0.5917], ["P", 0.9508, 0.9564, 0.7963], ["O", 0.1606, 0.5748, 0.5056], ["P", 0.9555, 0.0974, 0.6377], ["Al", 0.524, 0.5696, 0.6313], ["O", 0.666, 0.8998, 0.7565], ["O", 0.8483, 0.0429, 0.8928], ["P", 0.4456, 0.2853, 0.7275], ["O", 0.7568, 0.3911, 0.4632], ["O", 0.6308, 0.6623, 0.5136], ["Al", 0.4026, 0.8979, 0.5088], ["O", 0.3559, 0.6717, 0.4659], ["O", 0.2908, 0.2858, 0.8429], ["O", 0.3899, 0.3522, 0.6946], ["P", 0.6182, 0.6293, 0.9448], ["O", 0.8641, 0.38, 0.5277], ["O", 0.3642, 0.21, 0.4677], ["P", 0.5945, 0.9549, 0.7233], ["Al", 0.1736, 0.8112, 0.8788], ["O", 0.8997, 0.8748, 0.9739], ["O", 0.2321, 0.3397, 0.5169], ["O", 0.0015, 0.6256, 0.5487], ["O", 0.2156, 0.1919, 0.569], ["P", 0.3808, 0.9116, 0.6302], ["O", 0.3269, 0.1012, 0.7895], ["O", 0.6285, 0.4595, 0.6294], ["O", 0.4905, 0.3319, 0.5247], ["O", 0.0098, 0.3287, 0.9069], ["P", 0.0883, 0.2322, 0.9189], ["O", 0.5137, 0.8976, 0.6268], ["Al", 0.8915, 0.1104, 0.7255], ["O", 0.4366, 0.5525, 0.5214], ["O", 0.3842, 0.5263, 0.6433], ["Al", 0.3462, 0.0438, 0.7443], ["O", 0.2561, 0.5338, 0.7257], ["O", 0.9775, 0.0139, 0.4829], ["O", 0.38, 0.4, 0.9781], ["O", 0.2533, 0.3989, 0.584], ["O", 0.5184, 0.6264, 0.5838], ["P", 0.6045, 0.8133, 0.6479], ["O", 0.5748, 0.2937, 0.5904], ["Al", 0.2397, 0.8624, 0.7023], ["P", 0.8214, 0.6168, 0.8987], ["P", 0.7546, 0.656, 0.5236], ["O", 0.6768, 0.2628, 0.6533], ["Al", 0.5111, 0.1203, 0.9197], ["O", 0.6968, 0.6014, 0.9778], ["O", 0.1125, 0.8778, 0.6016], ["O", 0.9424, 0.5442, 0.6275], ["O", 0.5501, 0.6975, 0.6559], ["O", 0.0725, 0.1251, 0.8964], ["O", 0.3717, 0.4026, 0.8962], ["O", 0.2945, 0.8501, 0.9091], ["O", 0.6474, 0.0657, 0.71], ["P", 0.988, 0.8817, 0.59], ["O", 0.1699, 0.7571, 0.5417], ["Al", 0.3745, 0.228, 0.8043], ["O", 0.1617, 0.6609, 0.8951], ["Al", 0.8709, 0.3597, 0.922], ["O", 0.0838, 0.1028, 0.6523], ["P", 0.6747, 0.3418, 0.6186], ["P", 0.3225, 0.2873, 0.8852], ["O", 0.1329, 0.7189, 0.9636], ["O", 0.7842, 0.0165, 0.5081], ["O", 0.8371, 0.6584, 0.8576], ["O", 0.0319, 0.7438, 0.4887], ["O", 0.3103, 0.6234, 0.574], ["O", 0.6466, 0.7969, 0.8204], ["Al", 0.2565, 0.5234, 0.6125], ["O", 0.474, 0.9593, 0.7358], ["O", 0.3624, 0.8679, 0.9796], ["O", 0.456, 0.9816, 0.9266], ["O", 0.1533, 0.6393, 0.6186], ["O", 0.1666, 0.5851, 0.4293], ["Al", 0.9265, 0.8536, 0.4987], ["O", 0.8715, 0.8616, 0.4475], ["O", 0.7795, 0.6219, 0.5648], ["O", 0.9367, 0.2005, 0.6135], ["Al", 0.4026, 0.4856, 0.9362], ["O", 0.2413, 0.0867, 0.7039], ["O", 0.927, 0.778, 0.605], ["O", 0.5389, 0.7217, 0.7583], ["O", 0.758, 0.7103, 0.7721], ["O", 0.82, 0.4881, 0.9027], ["O", 0.1391, 0.5108, 0.9516], ["Al", 0.9138, 0.2854, 0.5684], ["P", 0.6444, 0.2336, 0.8111], ["O", 0.3745, 0.9025, 0.456], ["O", 0.3991, 0.1891, 0.8951], ["O", 0.0476, 0.8963, 0.7759], ["O", 0.1571, 0.6936, 0.7614], ["O", 0.8797, 0.8687, 0.819], ["O", 0.6371, 0.1781, 0.5326], ["O", 0.8043, 0.2248, 0.7269], ["P", 0.886, 0.099, 0.5016], ["O", 0.9381, 0.9906, 0.6108], ["P", 0.187, 0.3159, 0.5587], ["O", 0.8777, 0.3658, 0.9743], ["Al", 0.1806, 0.8306, 0.784], ["Al", 0.6767, 0.2173, 0.7038], ["O", 0.572, 0.6141, 0.4441], ["O", 0.7905, 0.2439, 0.9096], ["O", 0.0596, 0.3342, 0.5624], ["O", 0.9647, 0.4477, 0.4676], ["P", 0.1202, 0.058, 0.6952], ["O", 0.5477, 0.7344, 0.9537], ["Al", 0.4992, 0.6502, 0.487], ["O", 0.332, 0.8143, 0.6069], ["O", 0.4459, 0.1548, 0.5606], ["O", 0.8125, 0.5671, 0.4947], ["P", 0.175, 0.6359, 0.7226], ["P", 0.64, 0.7713, 0.7758], ["O", 0.3595, 0.4435, 0.4568], ["O", 0.257, 0.0237, 0.9506], ["O", 0.8051, 0.7682, 0.5103], ["O", 0.538, 0.9568, 0.4977], ["O", 0.7814, 0.3408, 0.5945], ["O", 0.9662, 0.8982, 0.547], ["O", 0.5437, 0.5295, 0.9329], ["O", 0.396, 0.326, 0.7663], ["P", 0.7607, 0.1173, 0.9131], ["O", 0.3121, 0.9745, 0.5358], ["O", 0.4284, 0.1602, 0.7217], ["P", 0.1855, 0.6245, 0.9363], ["O", 0.0631, 0.6018, 0.7026], ["O", 0.0517, 0.8834, 0.8943], ["O", 0.7199, 0.3119, 0.832], ["O", 0.213, 0.2774, 0.9121], ["O", 0.1817, 0.4596, 0.6542], ["O", 0.9934, 0.0378, 0.8278], ["O", 0.9224, 0.154, 0.5389], ["O", 0.5751, 0.3061, 0.726], ["O", 0.8806, 0.0775, 0.6725], ["O", 0.317, 0.6106, 0.9433], ["O", 0.3517, 0.9021, 0.6725], ["Al", 0.0657, 0.5593, 0.6531], ["Al", 0.6423, 0.0596, 0.5012], ["P", 0.4246, 0.6397, 0.5544], ["O", 0.4365, 0.7546, 0.5302], ["P", 0.3422, 0.9311, 0.9386], ["P", 0.8508, 0.4364, 0.4891], ["O", 0.906, 0.6651, 0.9273], ["O", 0.1076, 0.9289, 0.6911], ["O", 0.6417, 0.1005, 0.8955], ["O", 0.535, 0.2007, 0.9602], ["Al", 0.9901, 0.0087, 0.8782], ["O", 0.3472, 0.0266, 0.6146], ["Al", 0.3171, 0.0828, 0.5682], ["O", 0.8786, 0.0186, 0.7659], ["O", 0.7092, 0.8174, 0.6257], ["O", 0.858, 0.1855, 0.4708], ["P", 0.0904, 0.6744, 0.5214]]}, "definitions": "The barrier for holes is the channel's valence edge less the insulator's, and that for electrons is the insulator's conduction edge less the channel's. By our own rule, the glass's valence edge passes over one filled level for every 20 anions, which in oxides usually puts it 0.2 to 0.7 eV under the highest, and with nitrogen can put it further. Its conduction edge passes over up to as many empty levels that are spread over fewer than ten atoms.", "run_times": ["r²SCAN and HSE06 on the channel's crystal in our DFT code (8 atoms): 279 s on 16 vCPUs (AMD EPYC).", "melt, quench and vibrations of the glass with PET-MAD, 6 runs (114 atoms): 1,860 to 2,666 s each on 4 vCPUs (AMD EPYC, Intel Xeon).", "r²SCAN relaxation of the glass in our DFT code, 6 runs (114 atoms): 264 to 468 s each on 16 vCPUs (AMD EPYC, Intel Xeon).", "levels of the glass in our DFT code, once with HSE06 and twice with dielectric-dependent PBE0, 6 runs (114 atoms): 201 to 422 s each on 16 vCPUs (AMD EPYC).", "melt and quench of the insulator on the channel with PET-MAD, 10 runs (256 atoms): 673 to 1,844 s each on 16 vCPUs (AMD EPYC, Intel Xeon).", "r²SCAN relaxation of the stack in our DFT code, 10 runs (256 atoms): 275 to 717 s each on 16 vCPUs (AMD EPYC, Intel Xeon)."]}